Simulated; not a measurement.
{"formula": "Sm2Sn2O7", "space_group": "Fd-3m", "property": "lattice thermal conductivity", "of": {"temperature_K": 300}, "method": {"name": "the phonons' Boltzmann equation with three-phonon, four-phonon and isotope scattering, and wave-like tunnelling between branches, on forces from r²SCAN", "program": "Our DFT code, phono3py 4.13 and FourPhonon 1.3, with our own scripts for the force constants", "known_error": "In our test of r²SCAN near 300 K on 44 crystals that are bonded in three dimensions, it lay typically 13% above single crystals' measured values and 50% above polycrystals', and one in ten was off by a factor of 2."}, "notes": ["The crystal is taken as perfectly ordered, and any mixing of its elements on one kind of site, as in a solid solution, would usually lower the conductivity, and greatly if their masses differ widely.", "The conductivity is a mean over directions, for the perfect lattice as it is at 0 K, whether or not that survives to this temperature.", "The force constants were fitted to the forces in 32 randomly displaced supercells, with Born charges found by perturbation theory in our DFT code with r²SCAN.", "The strongest bonds set the cubic forces' share, which says little of a loosely held atom.", "The carriers' medians are weighted by the heat that each mode carries, and that of the free path needn't be the product of the other two. These medians follow whichever modes still carry the heat, so more scattering can raise them.", "Branches are counted from the lowest at each wavevector.", "The phonons' mesh has 343 wavevectors, and a listed mode's share of the heat is that of all its equivalent wavevectors together. The modes nearest Γ also stand for the longer waves that the mesh misses, so their shares, and those of the lowest frequencies, depend on the mesh.", "Tunnelling between branches is in the conductivity, and is left out of the shares of the heat and of the medians.", "The 4f levels of Sm, which scatter phonons and hold heat in a real crystal, are left out.", "Wavevectors q are in the reciprocal axes of the conventional cell.", "Our tests of these vibrations against measurement had no crystal with a partly filled 4f shell in the core.", "The values leave out spin–orbit coupling.", "The remaining notes are on the crystal's structure and ground state.", "Sm is calculated as trivalent, with its 4f electrons held in the core, so their moment and levels are left out. Its PAW file is pslibrary's, regenerated with an added f projector that was set by agreement with VASP.", "Sm's empty 4f level may really lie below the conduction band, and narrow the gap.", "The gap in r²SCAN is usually too narrow, unless a real 4f level lies inside it.", "The ground state's values with spin–orbit coupling are our DFT code's without it, plus the changes that VASP finds in r²SCAN, since our DFT code can't add it with our PAW files that hold 4f electrons in the core."], "structure": {"origin_choice": 2, "cell": {"a": 10.526}, "sites": [["Sm", "16c", 0, 0, 0], ["Sn", "16d", 0.5, 0.5, 0.5], ["O", "8a", 0.125, 0.125, 0.125], ["O", "48f", 0.4154, 0.125, 0.125]], "relaxed_in": "r²SCAN", "starting_structure": "a calculated one from the Materials Project"}, "values": {"conductivity_W_per_m_K": 5.0, "isotopically_pure_conductivity_W_per_m_K": 5.1, "conductivity_in_100_nm_grains_W_per_m_K": 2.8, "frequency_below_which_heat_is_carried_in_100_nm_grains_cm-1": {"50%": 68, "90%": 237}, "percent_of_heat_by_the_lowest_three_branches_in_100_nm_grains": 53, "lattice_thermal_diffusivity_mm2_per_s": 2.1, "isochoric_heat_capacity_MJ_per_m3_K": 2.45, "heat_carriers": {"median_free_path_nm": 87, "median_speed_km_per_s": 3.4, "median_lifetime_ps": 20, "percent_of_heat_capacity_that_carries_half_the_heat": 0.24}, "frequency_below_which_heat_is_carried_cm-1": {"50%": 51, "90%": 172}, "percent_of_heat_by_frequency_cm-1": {"0 to 50": 36, "50 to 75": 37, "75 to 100": 9, "100 to 125": 5, "125 to 150": 1, "150 to 175": 3, "175 to 200": 2, "200 to 225": 2, "225 to 250": 1, "over 250": 5}, "percent_of_heat_by_branch": {"1": 24, "2": 24, "3": 25, "4": 0, "5": 1, "6": 8, "7 to 66": 18}, "modes_that_carry_the_most_heat": [{"branch": 3, "at": "q = (1/7, 1/7, 1/7)", "equivalent_wavevectors": 8, "frequency_cm-1": 50, "speed_km_per_s": 6.3, "lifetime_ps": 23, "percent_of_heat": 12.0}, {"branch": 2, "at": "q = (1/7, 1/7, 1/7)", "equivalent_wavevectors": 8, "frequency_cm-1": 28, "speed_km_per_s": 3.4, "lifetime_ps": 77, "percent_of_heat": 11.8}, {"branch": 1, "at": "q = (1/7, 1/7, 1/7)", "equivalent_wavevectors": 8, "frequency_cm-1": 28, "speed_km_per_s": 3.4, "lifetime_ps": 77, "percent_of_heat": 11.8}, {"branch": 3, "at": "q = (2/7, 0, 0)", "equivalent_wavevectors": 6, "frequency_cm-1": 58, "speed_km_per_s": 6.1, "lifetime_ps": 34, "percent_of_heat": 11.7}, {"branch": 1, "at": "q = (2/7, 2/7, 0)", "equivalent_wavevectors": 12, "frequency_cm-1": 44, "speed_km_per_s": 2.9, "lifetime_ps": 30, "percent_of_heat": 3.9}, {"branch": 2, "at": "q = (3/7, 1/7, 1/7)", "equivalent_wavevectors": 24, "frequency_cm-1": 52, "speed_km_per_s": 3.0, "lifetime_ps": 15, "percent_of_heat": 3.7}, {"branch": 6, "at": "q = (3/7, 1/7, 1/7)", "equivalent_wavevectors": 24, "frequency_cm-1": 92, "speed_km_per_s": 5.2, "lifetime_ps": 5.0, "percent_of_heat": 3.7}, {"branch": 2, "at": "q = (2/7, 2/7, 0)", "equivalent_wavevectors": 12, "frequency_cm-1": 46, "speed_km_per_s": 3.4, "lifetime_ps": 16, "percent_of_heat": 2.8}], "heat_capacity_weighted_anharmonic_linewidth_percent_of_frequency": 3.0, "cubic_forces_at_classical_thermal_displacements_percent_of_harmonic": 14, "four_phonon_percent_of_heat_carrying_phonons_scattering": 9, "tunnelling_percent_of_conductivity": 9}, "ground_state": {"method": "r²SCAN", "program": "our DFT code", "energy_above_hull_meV_per_atom": 0, "magnetic_order_without_4f_moments": "none"}, "notes_on_the_results": {"notes": ["The conductivity would be 10% higher without four-phonon scattering, and unchanged in the relaxation-time approximation.", "Our own correction for the longest sound waves, which phono3py's mesh samples poorly, gives 21% of the conductivity.", "The grains' walls are taken to scatter every phonon. The conductivity in grains includes 0.44 W/(m K) of tunnelling, which was calculated again with the walls' scattering added to the modes' widths.", "Tunnelling isn't calculated again for the mean values without four-phonon scattering and with one isotope of each element, but is held at 0.44 W/(m K).", "By the fitted force constants, the lowest optical mode at Γ is 63 cm⁻¹, with 99% of its kinetic energy on Sm; and the lowest mode of the waves that double the cell, at L, is 66 cm⁻¹, moving the atoms mostly across the wavevector, with 100% of its kinetic energy on Sm. A mode can be low because its atoms are heavy, so these shares needn't show which atom is held most loosely.", "A separate calculation of its harmonic spectrum, by frozen waves, found no imaginary mode at its own wavevectors."]}, "run_times": {"this_property": ["Drawing of randomly displaced supercells: 1 s on 4 vCPUs (AMD EPYC).", "Our DFT code, r²SCAN single point, 24 runs: from 10 s (110 atoms, 2 k-points) to 31 s (110 atoms, 2×2×2 k-mesh) on 16 vCPUs (AMD EPYC), summing to 5.7 min.", "Our DFT code, r²SCAN single point, 12 runs: from 20 s (88 atoms, 2 k-points) to 26 s (66 atoms, 4 k-points) on 4 vCPUs (AMD EPYC), summing to 4.7 min.", "Our DFT code, r²SCAN DFPT permittivity and Born charges with their ground state (22 atoms, 3×3×3 k-mesh, 4×4×4 k-mesh for the field's response in a reduced basis): 1.9 min on 16 vCPUs (AMD EPYC).", "phono3py and FourPhonon, phonon Boltzmann transport with three-phonon scattering and randomly sampled four-phonon processes, after a fit of force constants to given forces (22 atoms, 343 three-phonon q-points): 88 s on 16 vCPUs (AMD EPYC).", "Together these used 2.7 vCPU-hours."]}}